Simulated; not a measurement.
{"formula": "Ba2ThS4", "space_group": "Pbam", "property": "refractive index and optical absorption", "method": {"name": "r²SCAN+rVV10 by independent particles, moved to HSE06's gap, without excitons, local fields, phonons or spin–orbit coupling", "program": "dft", "known_error": "In our tests on 54 crystals with direct gaps over 1.2 eV, it missed the refractive index measured below the gap by 3% on average, while Abbe numbers were about a quarter too high, and absorption near the edge was often only half the measured."}, "notes": ["The onsets share the error of HSE06's gap. In our tests on 150 semiconductors to which it gave 1 to 4 eV, HSE06 missed the measured gap by 0.3 eV on average, and was up to about 1 eV too narrow in ionic ones.", "The remaining notes are on the crystal's structure and ground state.", "The gap in r²SCAN+rVV10 is typically 20 to 30% too narrow, by our tests."], "values": {"refractive_index_at_long_wavelengths": 2.23, "electronic_permittivity": 4.97, "refractive_index_at_589_nm": 2.33, "refractive_index_at_589_nm_by_polarisation": {"along a": 2.32, "along b": 2.31, "along c": 2.36}, "birefringence_at_long_wavelengths": 0.043, "birefringence_at_589_nm": 0.054, "abbe_number": 17, "onset_of_direct_absorption_at_1_per_μm_eV": 3.79, "onset_above_band_gap_eV": 0.41, "onset_of_direct_absorption_at_10_per_μm_eV": 4.28, "direct_absorption_at_589_nm_per_μm": 0, "efficiency_of_an_ideal_solar_cell_0.5_μm_thick_by_direct_absorption_percent": 0.5}, "structure": {"cell": {"a": 7.735, "b": 12.55, "c": 4.379}, "sites": [["Ba", "4g", 0.0788, 0.3186, 0], ["Th", "2b", 0, 0, 0.5], ["S", "4g", 0.2219, 0.0494, 0], ["S", "4h", 0.1364, 0.7992, 0.5]], "relaxed_in": "r²SCAN+rVV10", "starting_structure": "a calculated one from the Alexandria database"}, "ground_state": {"method": "r²SCAN+rVV10", "program": "dft", "energy_above_hull_meV_per_atom": 14, "magnetic_order": "none"}, "notes_on_the_results": {"notes": ["Every transition is moved up by 0.56 eV, which makes the least direct gap 3.38 eV, as in HSE06. That is also its band gap.", "The transition across r²SCAN+rVV10's least direct gap, at Γ, is weak: its Kane energy 2|p|²/m is 0.01 eV, as a mean over polarisations (0.00 along a, 0.04 along b and 0.00 along c). The first transition at that point whose mean Kane energy is 1 eV or more lies 0.61 eV higher.", "Direct absorption that is under 1 per μm, but can still matter in a thick piece, begins at the least direct gap of 3.38 eV.", "Some polarisation reaches 1 per μm at 3.73 eV, and at 3.97 eV all of them do, a spread of 0.24 eV. By axis, it is first reached at 3.73 eV along a, 3.97 eV along b and 3.85 eV along c.", "Up to 10 eV, the mean ε₂, smoothed by 0.1 eV, has peaks of 8.4 at 5.2 eV and 7.2 at 7.8 eV.", "Spin–orbit coupling, which is left out, narrows the band gap by 0.07 eV, but hardly changes the least direct one."]}, "run_times": {"this_property": ["HSE06 single point with band energies (14 atoms, 30 k-points, bands at 8 k-points): 31 s on 16 vCPUs (Intel Xeon).", "r²SCAN+rVV10 single point with independent-particle optics (14 atoms, 48 k-points, 24-point k-mesh for the optics, 175 bands, k·p interpolation between the k-points): 37 s on 4 vCPUs (AMD EPYC).", "r²SCAN+rVV10 single point with independent-particle optics (14 atoms, 48 k-points, 1 k-point for the optics, 76 empty bands): 18 s on 4 vCPUs (AMD EPYC).", "Together these used 12 vCPU-minutes."]}}